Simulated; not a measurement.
{"formula": "Ba7B4S13", "space_group": "C2/c", "property": "Bader charges", "method": {"name": "r²SCAN+rVV10, with Bader's analysis of the density", "program": "our DFT code", "known_error": "In our tests on over 100 crystals, our DFT code's and VASP's mean charges of an element differed by 0.01 e in the median, and by about 0.3 e at most, in perchlorates, where our DFT code's match a calculation with all the electrons."}, "notes": ["Sites are numbered by element in the order of the structure's list, and are given only where an element's atoms differ by 0.05 e or more.", "A Bader charge is not an oxidation state: in a salt it's usually smaller, and in an alloy it also counts how the atoms share the space.", "Our own script averages the atoms' charges, and gives any maximum of the density on a bond between two like atoms of a non-metal or metalloid to those atoms.", "The remaining notes are on the crystal's structure and ground state.", "The gap in r²SCAN+rVV10 is typically 20 to 30% too narrow, by our tests."], "values": {"mean_charges_e": {"Ba": 1.5, "B": 1.72, "S": -1.34}, "charges_of_unlike_sites_e": {"Ba1": 1.52, "Ba2": 1.57, "Ba3": 1.49, "Ba4": 1.48, "Ba5": 1.48, "S1": -1.42, "S2": -1.31, "S3": -1.36, "S4": -1.33, "S5": -1.36, "S6": -1.32, "S7": -1.31}, "mean_basin_volumes_Å3": {"Ba": 26.3, "B": 4.3, "S": 31.9}}, "structure": {"cell": {"a": 10.143, "b": 23.911, "c": 10.147, "beta": 90.16}, "sites": [["Ba", "4e", 0, 0.0021, 0.25], ["Ba", "4e", 0, 0.5095, 0.25], ["Ba", "4e", 0, 0.832, 0.25], ["Ba", "8f", 0.1058, 0.3278, 0.0304], ["Ba", "8f", 0.2201, 0.1749, 0.356], ["B", "8f", 0.0992, 0.1167, 0.0676], ["B", "8f", 0.1801, 0.3881, 0.3498], ["S", "4e", 0, 0.7044, 0.25], ["S", "8f", 0.0448, 0.0818, 0.4986], ["S", "8f", 0.0979, 0.1941, 0.0614], ["S", "8f", 0.101, 0.4245, 0.4854], ["S", "8f", 0.1874, 0.3104, 0.347], ["S", "8f", 0.2345, 0.08, 0.1472], ["S", "8f", 0.2426, 0.4234, 0.2053]], "relaxed_in": "r²SCAN+rVV10", "starting_structure": "a measured one from the Crystallography Open Database"}, "ground_state": {"method": "r²SCAN+rVV10", "program": "our DFT code", "energy_above_hull_meV_per_atom": 0, "magnetic_order": "none"}, "run_times": {"this_property": ["Our DFT code, r²SCAN+rVV10 single point with Bader charges (48 atoms, 36 k-points): 35 s on 16 vCPUs (AMD EPYC)."]}}